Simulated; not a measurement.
{"formula": "Ca7H12Br2", "space_group": "P-6", "property": "relaxed structure and formation energy", "method": {"name": "r²SCAN", "program": "dft", "known_error": "On compounds other than oxides and halides in our tests, it missed measured formation enthalpies by 0.06 eV per atom and volumes by 1.6% on average. Its competing phases and elements may have used any of our builds. Put on one zero, their energies agreed within 0.13 meV per atom in nine of ten, but about one magnetic run in fifty ended in another state."}, "notes": ["A learned potential took the relaxation's first steps, and DFT finished it. No distortion of lower symmetry was looked for, except any that an order of spins or orbitals brings, so the crystal may be unstable against one.", "The hull is built from a list of measured and predicted phases of these elements, in the same method. Most of those were relaxed by a learned potential and then loosely by DFT, which in a few left the potential's cell as it was.", "The formation energy leaves out zero-point energy, which matters with so much hydrogen.", "A label such as Ca1 counts that element's sites, in the structure's order.", "The formation energy is relative to fcc Ca, H₂ molecules and solid Br₂.", "Our list of phases has no other structure of this formula, so none was compared.", "The gap in r²SCAN is typically 20 to 30% too narrow, by our tests."], "structure": {"cell": {"a": 9.412, "c": 3.733}, "sites": [["Ca", "1a", 0, 0, 0], ["Ca", "3j", 0.4062, 0.0973, 0], ["Ca", "3k", 0.1071, 0.7179, 0.5], ["H", "3j", 0.1187, 0.2726, 0], ["H", "3j", 0.4213, 0.362, 0], ["H", "3k", 0.0481, 0.4375, 0.5], ["H", "3k", 0.2123, 0.1108, 0.5], ["Br", "1c", "1/3", "2/3", 0], ["Br", "1f", "2/3", "1/3", 0.5]], "relaxed_in": "r²SCAN", "before_relaxation": {"source": "a guess, made by putting other elements into another crystal's structure, and relaxing or resizing it with learned potentials", "space_group": "P-6", "cell": {"a": 9.457, "c": 3.728}, "sites": [["Ca", "1a", 0, 0, 0], ["Ca", "3j", 0.4053, 0.0995, 0], ["Ca", "3k", 0.1089, 0.7191, 0.5], ["H", "3j", 0.1187, 0.2723, 0], ["H", "3j", 0.4209, 0.3629, 0], ["H", "3k", 0.0472, 0.4368, 0.5], ["H", "3k", 0.2114, 0.1102, 0.5], ["Br", "1c", "1/3", "2/3", 0], ["Br", "1f", "2/3", "1/3", 0.5]]}}, "values": {"formation_energy_eV_per_atom": -0.911, "energy_above_hull_meV_per_atom": 7, "cohesive_energy_eV_per_atom": 3.07, "band_gap_eV": 4.09, "gap_is_direct": false, "least_direct_gap_eV": 4.27, "density_g_per_cm3": 2.62, "volume_Å3_per_atom": 13.63, "magnetic_order": "none", "dimensions_of_bonding": 3, "is_polar": false, "nearest_neighbours_Å": {"Ca–H": 2.22, "Ca–Br": 3.0}, "neighbours": {"Ca1": "9 H (3 at 2.23 and 6 at 2.55 Å) [CaH₉ tricapped trigonal prism]", "Ca2": "7 H at 2.22 to 2.66 Å and 2 Br at 3.00 Å (Br–Ca–Br 77°) [1 more Br at 3.76 Å]", "Ca3": "7 H at 2.32 to 2.46 Å and 2 Br at 3.05 Å (Br–Ca–Br 76°)", "H1": "4 Ca (1 at 2.22, 1 at 2.23 and 2 at 2.32 Å)", "H2": "4 Ca (2 at 2.37, 1 at 2.38 and 1 at 2.42 Å)", "H3": "4 Ca (2 at 2.27, 1 at 2.41 and 1 at 2.46 Å)", "H4": "5 Ca (1 at 2.36, 2 at 2.55 and 2 at 2.66 Å)", "Br1": "6 Ca at 3.05 Å", "Br2": "6 Ca at 3.00 Å"}, "shortest_distances_of_other_pairs_Å": {"Ca–Ca": 3.46}, "lowest_mixture_of_other_formulas": [{"formula": "CaH2", "space_group": "Pnma", "share_of_atoms": 0.714, "formation_energy_eV_per_atom": -0.673, "structure_is_from": "the Materials Project"}, {"formula": "CaHBr", "space_group": "P4/nmm", "share_of_atoms": 0.286, "formation_energy_eV_per_atom": -1.533, "structure_is_from": "the Materials Project"}], "energy_above_that_mixture_meV_per_atom": 7}, "notes_on_the_results": {"notes": ["Through its 9 H, Ca1 shares faces with 5 Ca, edges with 6 Ca, and corners with 6 Ca. Through its 7 H and 2 Br, Ca2 shares faces with 5 Ca, edges with 6 Ca, and corners with 6 Ca. Through its 7 H and 2 Br, Ca3 shares faces with 4 Ca, edges with 8 Ca, and corners with 4 Ca.", "The relaxed crystal is itself among the listed phases, one built by analogy with a form of Ca₇H₁₂Cl₂.", "No moments survive from a start with parallel spins.", "The band gap is indirect, from a point near k = (0.4, 0, 0) to H. The least direct gap lies at a point near k = (0.2, 0.07, 0). Here k is in the reciprocal axes of the conventional cell."]}, "run_times": {"relaxation_and_ground_state": ["The learned potential PET-MAD, first guess at the structure, which DFT may not use (21 atoms): 13 s on 4 vCPUs (AMD EPYC).", "r²SCAN single point, 2 runs (21 atoms): 21 s (54 k-points, spin-polarised) and 32 s (160 k-points) on 4 vCPUs (Intel Xeon).", "r²SCAN relaxation (21 atoms, 54 k-points, 4 steps): 9 s on 16 vCPUs (Intel Xeon).", "r²SCAN single point with band energies, 2 runs (21 atoms, 54 k-points): 11 s (bands at 63 k-points) and 20 s (bands at 61 k-points) on 16 vCPUs (Intel Xeon).", "Together these used 15 vCPU-minutes."]}}